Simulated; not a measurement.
{"formula": "Tl3RhCl7", "space_group": "Cm", "property": "relaxed structure and formation energy", "method": {"name": "r²SCAN+rVV10", "program": "our DFT code"}, "notes": ["A learned potential took the relaxation's first steps, and DFT finished it. No distortion of lower symmetry was looked for, except any that an order of spins or orbitals brings, so the crystal may be unstable against one.", "The values with spin–orbit coupling rest on a further run, with no atom moved. All the others leave it out. In our tests on six compounds, our DFT code and VASP differed by 0.01 eV per atom on average in the coupling's effect on the formation energy.", "The hull is built from a list of measured and predicted phases of these elements, in the same method. Most of those were relaxed by a learned potential and then loosely by DFT, which in a few left the potential's cell as it was.", "In our tests the cohesive energies of 22 transition metals missed by 0.4 eV per atom on average, and a compound carries its elements' errors in proportion.", "Without spin–orbit coupling, which lowers free atoms of Tl, Pb, Bi and Po, the cohesive energy is too high.", "The states at the Fermi level are averaged over about 0.1 eV.", "A label such as Tl1 counts that element's sites, in the structure's order.", "The formation energy is relative to hcp Tl, fcc Rh and Cl₂ molecules.", "Our list of phases has no other structure of this formula, so none was compared."], "caution": "Some of these results are doubtful; see the notes after them.", "structure": {"cell": {"a": 9.793, "b": 9.864, "c": 6.863, "beta": 117.52}, "sites": [["Tl", "2a", 0, 0, 0], ["Tl", "4b", 0.009, 0.2538, 0.6079], ["Rh", "2a", 0.5133, 0, 0.1238], ["Cl", "2a", 0.3674, 0, 0.3142], ["Cl", "2a", 0.6544, 0, 0.9249], ["Cl", "2a", 1.0452, 0, 0.4279], ["Cl", "4b", 0.1722, 0.3326, 0.359], ["Cl", "4b", 0.355, 0.173, 0.8978]], "relaxed_in": "r²SCAN+rVV10", "before_relaxation": {"source": "a calculated one from the Alexandria database", "space_group": "Cm", "cell": {"a": 10.642, "b": 9.671, "c": 7.509, "beta": 118.32}, "sites": [["Tl", "2a", 0, 0, 0], ["Tl", "4b", 0.0025, 0.283, 0.5214], ["Rh", "2a", 0.4952, 0, 0.0145], ["Cl", "2a", 0.3435, 0, 0.1617], ["Cl", "2a", 0.6499, 0, 0.8704], ["Cl", "2a", 0.9899, 0, 0.5917], ["Cl", "4b", 0.1336, 0.3232, 0.2401], ["Cl", "4b", 0.3575, 0.1755, 0.7847]]}}, "values": {"formation_energy_eV_per_atom": -1.0, "energy_above_hull_meV_per_atom": 100, "cohesive_energy_eV_per_atom": 3.01, "band_gap_eV": 0.0, "states_at_fermi_level_per_eV_per_atom": 0.65, "unenhanced_sommerfeld_coefficient_mJ_per_K2_per_mol_of_atoms": 1.52, "density_g_per_cm3": 5.45, "volume_Å3_per_atom": 26.73, "magnetic_order": "none", "formation_energy_with_spin_orbit_eV_per_atom": -0.956, "band_gap_with_spin_orbit_eV": 0.0, "states_at_fermi_level_with_spin_orbit_per_eV_per_atom": 0.64, "dimensions_of_bonding": 3, "is_polar": true, "nearest_neighbours_Å": {"Rh–Cl": 2.33, "Tl–Cl": 2.76}, "neighbours": {"Tl1": "5 Cl (1 at 2.76 and 4 at 3.18 to 3.46 Å) and 2 Tl at 3.71 Å [2 more Cl at 3.98 Å]", "Tl2": "7 Cl at 2.88 to 3.14 Å and 1 Tl at 3.71 Å", "Rh": "6 Cl (2 at 2.33, 1 at 2.34 and 3 at 2.35 Å) [RhCl₆ octahedron]", "Cl1 and Cl2": "1 Rh at 2.34 to 2.35 Å and 3 Tl at 3.05 to 3.23 Å", "Cl3": "3 Tl (1 at 2.76 and 2 at 2.88 Å)", "Cl4 and Cl5": "1 Rh at 2.33 to 2.35 Å and 2 Tl at 2.93 to 3.14 Å"}, "lowest_mixture_of_other_formulas": [{"formula": "Tl3Rh2Cl9", "space_group": "P6_3/mmc", "share_of_atoms": 0.566, "formation_energy_eV_per_atom": -1.09, "structure_is_by_analogy": true}, {"formula": "Tl2Cl3", "space_group": "Pnma", "share_of_atoms": 0.353, "formation_energy_eV_per_atom": -1.147, "structure_is_from": "the Materials Project"}, {"formula": "TlRhCl6", "space_group": "C2", "share_of_atoms": 0.081, "formation_energy_eV_per_atom": -0.959, "structure_is_by_analogy": true}], "energy_above_that_mixture_meV_per_atom": 100}, "notes_on_the_results": {"notes": ["The crystal's relaxation moved far from the starting structure.", "Through its 5 Cl, Tl1 shares edges with 2 Tl, and corners with 6 Tl (Tl–Cl–Tl 69 to 118°) and 4 Rh. Through its 7 Cl, Tl2 shares edges with 4 Tl and 2 Rh, and corners with 4 Tl and 2 Rh. Through its 6 Cl, Rh shares edges with 4 Tl, and corners with 8 Tl.", "No lower state came from starting with parallel or opposed spins.", "Its Fermi level lies about 0.2 eV below a gap of about 1.2 eV, with 1 hole between them for every 11 atoms.", "In our runs, under 1% of the halogen-rich crystals that began from a measured structure were metals without moments. So the real crystal may distort, split its valences or take moments, and have a gap, though HSE06 seldom opened one in such a metal's own structure."], "on_the_method": {"known_error": "On compounds with a large volume per atom in our tests, it missed measured formation enthalpies by 0.06 eV per atom and volumes by 1.7% on average. Its competing phases and elements may have used any of our builds. Put on one zero, their energies agreed within 0.13 meV per atom in nine of ten, but about one magnetic run in fifty ended in another state."}}, "run_times": {"relaxation_and_ground_state": ["The learned potential PET-MAD, first guess at the structure, which DFT may not use (11 atoms): 13 s on 4 vCPUs (AMD EPYC).", "Our DFT code, r²SCAN+rVV10 single point, 5 runs (11 atoms): from 15 s (60 k-points, light settings) to 46 s (36 k-points, spin-polarised) on 4 vCPUs (Intel Xeon), summing to 2.4 min.", "Our DFT code, r²SCAN+rVV10 single point, 7 runs (spin-polarised, light settings): from 11 s (22 atoms, 30 k-points) to 34 s (22 atoms, 40 k-points) on 16 vCPUs (Intel Xeon), summing to 2.4 min.", "Our DFT code, r²SCAN+rVV10 relaxation, 4 runs (11 atoms): from 28 s (144 k-points, 5 steps) to 2.5 min (60 k-points, spin-polarised, 18 steps) on 16 vCPUs (Intel Xeon), summing to 5.0 min.", "Our DFT code, r²SCAN+rVV10 single point with band energies (11 atoms, 160 k-points, bands at 221 k-points): 30 s on 16 vCPUs (Intel Xeon).", "Our DFT code, r²SCAN+rVV10 single point with density of states (11 atoms, 75 k-points, 600-point k-mesh for the density of states): 36 s on 16 vCPUs (Intel Xeon).", "Our DFT code, r²SCAN+rVV10+SOC single point with density of states (11 atoms, 75 k-points, 600-point k-mesh for the density of states): 1.7 min on 16 vCPUs (Intel Xeon).", "Together these used 2.9 vCPU-hours."]}}